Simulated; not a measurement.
{"formula": "Li6ZnO4", "space_group": "P4_2/nmc", "property": "lattice thermal conductivity", "of": {"temperature_K": 600}, "method": {"name": "the phonons' Boltzmann equation with three-phonon, four-phonon and isotope scattering, and wave-like tunnelling between branches, on forces from r²SCAN", "program": "The DFT code, phono3py 4.13 and FourPhonon 1.3, with our own scripts for the force constants", "known_error": "In our tests near 300 K, some in PBEsol, crystals that were too anharmonic for this method or had imaginary modes came out at 0.3 to 4 times the measured value."}, "notes": ["The crystal is taken as perfectly ordered, and any mixing of its elements on one kind of site, as in a solid solution, would usually lower the conductivity, and greatly if their masses differ widely.", "An element's sites are numbered in the order in which the structure lists them.", "Wavevectors q are in the reciprocal axes of the conventional cell.", "The remaining notes are on the crystal's structure and ground state.", "The gap in r²SCAN is typically 20 to 30% too narrow, by our tests."], "caution": "Some of these results are doubtful; see the notes after them.", "structure": {"origin_choice": 2, "cell": {"a": 6.486, "c": 4.621}, "sites": [["Li", "4d", 0.25, 0.25, 0.2063], ["Li", "8f", 0.532, 0.468, 0.25], ["Zn", "2a", 0.75, 0.25, 0.75], ["O", "8g", 0.25, 0.0134, 0.4669]], "relaxed_in": "r²SCAN", "starting_structure": "a calculated one from the Materials Project"}, "values": {"conductivity_W_per_m_K": null}, "ground_state": {"method": "r²SCAN", "program": "dft", "energy_above_hull_meV_per_atom": 0, "magnetic_order": "none"}, "notes_on_the_results": {"notes": ["The conductivity isn't settled, since in displacements as large as thermal motion's at 600 K the cubic forces are 30.8% of the harmonic ones, and we trust force constants of the lattice at rest only up to 30%. Its phonons' widths are on average 6.6% of their frequencies. The fitted force constants give no imaginary phonon.", "The solution itself came to 3.20 W/(m K), as a mean over directions. That and the figures below may be far off, and count as no values. In our tests, crystals that were too anharmonic mostly came out at 0.4 to 0.9 times their measured conductivities, but CuI at 4 times. The force constants were fitted to the forces in 62 randomly displaced supercells, with Born charges found by perturbation theory with r²SCAN.", "By direction, the solution came to 3.09 W/(m K) in the plane of a and b, and 3.40 along c.", "The heat capacity is 4.28 MJ/(m³ K). In displacements as large as classical thermal motion's, the cubic forces are 31% of the harmonic ones. The strongest bonds set that figure, which says little of a loosely held atom. Over all the modes, most of which carry little heat, the phonons' widths are on average 6.6% of their frequencies. Four-phonon collisions make 13% of the scattering of those that carry the heat.", "Half of the heat is carried by phonons below 91 cm⁻¹, and nine tenths below 364, in a spectrum that reaches 739. Half is carried by free paths of over 10 nm, in modes that hold 0.47% of the heat capacity. Half is carried by phonons that are faster than 4.2 km/s, and half by those that live longer than 2.1 ps. These medians follow whichever modes still carry the heat, so more scattering can raise them.", "By frequency, in steps of 50 cm⁻¹ from zero, the shares of the heat are 16, 44, 17, 3, 3, 4, 3, 2, 2 and 2%, with 4% above 500. By branch, counted from the lowest at each wavevector, the first 6 carry 26, 23, 24, 3, 3 and 0%, and the other 60 together 21%.", "These are the 8 modes with the largest shares of the heat on this mesh of 225 wavevectors, each with its number of equivalent wavevectors, its frequency, speed and lifetime, and their joint share: branch 1 at q = (1/5, 0, 0), ×4, 48 cm⁻¹, 4.4 km/s, 13 ps, 8.8%; branch 2 at q = (1/5, 0, 1/9), ×8, 61 cm⁻¹, 4.2 km/s, 6.3 ps, 6.4%; branch 3 at q = (1/5, 0, 0), ×4, 79 cm⁻¹, 7.1 km/s, 3.4 ps, 6.1%; branch 3 at q = (0, 0, 1/9), ×2, 61 cm⁻¹, 7.0 km/s, 9.7 ps, 6.0%; branch 3 at q = (1/5, 0, 1/9), ×8, 97 cm⁻¹, 6.5 km/s, 2.1 ps, 4.8%; branch 1 at q = (1/5, 0, 1/9), ×8, 59 cm⁻¹, 4.2 km/s, 4.6 ps, 4.5%; branch 2 at q = (1/5, 0, 0), ×4, 48 cm⁻¹, 4.5 km/s, 4.6 ps, 3.4%; branch 2 at q = (1/5, 1/5, 1/9), ×8, 76 cm⁻¹, 4.0 km/s, 3.4 ps, 2.7%. The modes nearest Γ also stand for the longer waves that the mesh misses, so their shares, and those of the lowest frequencies, depend on the mesh.", "It would be 11% higher without four-phonon scattering, 1% higher with one isotope of each element, and the same by relaxation times. Tunnelling between modes gives 32% of it, or 1.0 W/(m K), which is left out of the shares of the heat above. Our own correction for the longest sound waves, which phono3py's mesh samples poorly, gives 13% of the conductivity. In grains of 100 nm, whose walls scatter every phonon, it is 2.84 W/(m K), or 89% as much. That includes 1.0 W/(m K) of tunnelling, which was calculated again with the walls' scattering added to the modes' widths. Of the heat in those grains, tunnelling aside, half is carried below 96 cm⁻¹ and nine tenths below 400, and the lowest three branches carry 68%. With tunnelling, the conductivity within such a grain is 2.76 W/(m K) along a, 2.76 along b and 3.02 along c. Tunnelling isn't calculated again for the mean values without four-phonon scattering and with one isotope of each element, but is held at 1.0 W/(m K).", "By the fitted force constants, the lowest optical mode at Γ is 136 cm⁻¹, moving the atoms mostly along c, with 95% of its kinetic energy on Zn; and the lowest mode of the waves that double the cell, at X, is 107 cm⁻¹, moving the atoms mostly perpendicular to c, with 55% of its kinetic energy on Zn, 28% on O and 17% on Li (13% on Li2). A mode can be low because its atoms are heavy, so these shares needn't show which atom is held most loosely.", "At 600 K its phonons are strongly damped. Heat then also shifts their frequencies, which is left out, and can change the value by a third or more.", "A separate calculation of its harmonic spectrum, by frozen waves, found no imaginary mode at its own wavevectors."]}, "run_times": {"this_property": ["Drawing of randomly displaced supercells: 3 s on 4 vCPUs (AMD EPYC).", "r²SCAN single point, 58 runs: from 5 s (88 atoms, 2×2×2 k-mesh) to 17 s (110 atoms, 2×2×2 k-mesh) on 16 vCPUs (AMD EPYC), summing to 8.9 min.", "r²SCAN single point, 8 runs: from 10 s (88 atoms, 3 k-points) to 16 s (66 atoms, 6 k-points) on 4 vCPUs (AMD EPYC), summing to 1.7 min.", "r²SCAN DFPT permittivity and Born charges with their ground state (22 atoms, 48 k-points, further k-points of its own for the field's response): 10 s on 16 vCPUs (AMD EPYC).", "phono3py and FourPhonon, phonon Boltzmann transport with three-phonon scattering and randomly sampled four-phonon processes, after a fit of force constants to given forces (22 atoms, 225 three-phonon q-points): 2.2 min on 16 vCPUs (Intel Xeon).", "Together these used 3.1 vCPU-hours."]}}